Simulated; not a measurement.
{"reaction": "TiCl3I → TiCl2I + Cl", "what": "Loss of Cl from trichloroiodotitanium as a radical, in the gas", "about": "Each species is calculated as one uncharged molecule in vacuum, in its lowest form found, whatever its form in a real solid, liquid or vapour. Molecules are chosen to fill series, and some have never been made.", "series": ["Loss of Cl from MCl3I as a radical, in the gas", "Loss of X from TiIX3 as a radical, in the gas", "Loss of Cl from TiCl3Z as a radical, in the gas"], "method": {"program": "The DFT code, in Gaussian basis sets, with all electrons and scalar relativity (X2C).", "structures": "Shapes, conformers and spins were searched with the learned potential OrbMol-v2. The lowest few of each spin were then relaxed in PBE0-D3(BJ), which also gave the harmonic vibrations. That used x2c-TZVPPall on C and H, and the energies' basis on other atoms.", "energies": "Single points on those structures, each with a search for lower electronic states, in x2c-TZVPPall (quadruple zeta from K on) with added diffuse functions, and with no counterpoise correction. Open shells are unrestricted, and so is a singlet where that lowers it. Each species has the spin that is lowest in ωB97M-V, which is the main method. ωB97M(2) is a double hybrid. Its second-order term can fail badly for a partly filled d shell, above all in the first row.", "CCSD(T)": "On restricted Hartree–Fock orbitals, in x2c-TZVPPall, plus MP2's change on going to x2c-QZVPPall with added diffuse functions. Hf to Hg instead have cc-pwCVTZ-PP and cc-pwCVQZ-PP, with core potentials. The valence is correlated, with any shells just under it, and the rest is frozen. It isn't extrapolated to a complete basis.", "thermal_terms": "An ideal gas at 1 bar, of rigid rotors with PBE0-D3(BJ)'s unscaled harmonic vibrations. The entropy of modes under about 100 cm⁻¹ is damped by Grimme's formula. Only one conformer counts, so entropies and free energies of floppy molecules are rough. All the methods share these terms, and the spin–orbit shift.", "charges_and_bond_orders": "Intrinsic charges and spin populations come from the DFT code's own form of intrinsic atomic orbitals, and bond orders are Wiberg–Mayer indices in similar orbitals.", "spin_orbit_coupling": "Its shift is that of self-consistent two-component PBE0, in a triple-zeta basis with spin–orbit core potentials on heavy atoms. A light degenerate radical has its first-order lowering instead, and a free F, Cl or Br atom has its hydride's shift plus that lowering (an atom's from the DFT code's built-in PBE atom)."}, "check_against_measurements": "On 30 measured transition metals' bond enthalpies (nearly all to F, Cl or methyl, and none of them to Zr or Hf), ωB97M-V is off by a mean of 18 kJ/mol (4.8%), and passes the marks that were set beforehand. Its changes between like molecules are 23% off, and 47 of the 49 clear ones have the right sign. The other methods' mean errors are PBE0-D3(BJ) 3.7%, r²SCAN-D4 6.2%, ωB97M(2) 5.3%, CCSD(T) 3.8% on 25. CCSD(T)'s leaves out 1 case with a free Cu atom or opposed spins, withheld by a rule made after this check showed that such values can be far off.", "check_of_the_search": "Of 139 random reactions that were searched again, with 2.5 times the effort and other random starts, 0 of 263 species and 2 of 32 saddles came out over 4 kJ/mol lower. The largest fall in a barrier was 41 kJ/mol (13%). The reaction enthalpies moved by a mean of 0.1 kJ/mol (0.04%). That leaves out 1 whose repeat hadn't ended.", "doubts": ["Some of these results are doubtful; see the notes after them."], "products_less_reactants": {"enthalpy_at_298_K_kJ_per_mol": {"ωB97M-V": 350.7, "PBE0-D3(BJ)": 369.7, "r²SCAN-D4": 404.9, "ωB97M(2)": 382.8, "CCSD(T)": 378.0}, "agreement": "The 5 values agree on its sign. They span 54 kJ/mol, or 15% of ωB97M-V's.", "its_parts_kJ_per_mol": {"ωB97M-V electronic energy": 356.4, "spin–orbit shift": -3.1, "PBE0-D3(BJ) zero-point energy": -5.0, "heating to 298 K": 2.5}, "PBE0-D3(BJ)_entropy_at_298_K_J_per_mol_K": 145, "ωB97M-V_Gibbs_energy_at_1_bar_kJ_per_mol": {"298 K": 307, "500 K": 278, "700 K": 249}, "D3(BJ)_dispersion's_part_of_PBE0's_value_kJ_per_mol": 9.8}, "the_broken_bond_in_PBE0-D3(BJ)": {"ligand": "Cl", "distances_Å": {"Ti–Cl": 2.163}, "bond_order": 1.08, "relaxed_force_constant_N_per_m": 266, "ligand's_intrinsic_charge_e": -0.29, "ligand's_Bader_charge_e": -0.52, "electronic_energy_to_part_the_unrelaxed_fragments_kJ_per_mol": 404, "their_relaxation_afterwards_kJ_per_mol": {"the rest": -29, "the ligand": 0}}, "ceilings_on_the_rate": {"method": "A rough ceiling, as no path was searched: the equilibrium constant, times the rate at which the two products would rejoin if every collision of hard spheres 5 Å across did so, and at most kT/h. A barrier to rejoining, a change of spin or the need to line up makes the real rate lower, perhaps by powers of ten. It's the forward rate alone, in the high-pressure limit, so a small molecule at a reactor's pressure can be far slower, and a surface far faster. The rates aren't checked against measurements, and an error of 10 kJ/mol changes one 8-fold at 300 °C. The methods share their entropies, whose error can be tenfold too, and isn't in the spread.", "200 °C": {"log10_of_the_rate_per_s": {"ωB97M-V": -21.3, "PBE0-D3(BJ)": -23.4, "r²SCAN-D4": -27.3, "ωB97M(2)": -24.8, "CCSD(T)": -24.3}, "spread_across_methods_in_powers_of_ten": 6.0, "in_ωB97M-V": {"set_by": "the products' parting", "ΔH_kJ_per_mol": 351, "log10_of_the_prefactor_of_exp(−ΔH/RT)_per_s": 17.4}}, "300 °C": {"log10_of_the_rate_per_s": {"ωB97M-V": -14.6, "PBE0-D3(BJ)": -16.3, "r²SCAN-D4": -19.5, "ωB97M(2)": -17.5, "CCSD(T)": -17.1}, "spread_across_methods_in_powers_of_ten": 4.9, "in_ωB97M-V": {"set_by": "the products' parting", "ΔH_kJ_per_mol": 351, "log10_of_the_prefactor_of_exp(−ΔH/RT)_per_s": 17.4}}, "400 °C": {"log10_of_the_rate_per_s": {"ωB97M-V": -9.9, "PBE0-D3(BJ)": -11.4, "r²SCAN-D4": -14.1, "ωB97M(2)": -12.4, "CCSD(T)": -12.0}, "spread_across_methods_in_powers_of_ten": 4.2, "in_ωB97M-V": {"set_by": "the products' parting", "ΔH_kJ_per_mol": 351, "log10_of_the_prefactor_of_exp(−ΔH/RT)_per_s": 17.3}}}, "species": [{"species": "TiCl3I", "name": "trichloroiodotitanium", "formula": "Cl3ITi", "spin": "singlet", "starts_relaxed": {"by the learned potential": 16, "by DFT, until clearly higher": 3}, "in_PBE0-D3(BJ)": {"bonds_to_the_centre": [{"ligand": "Cl", "count": 3, "distances_Å": {"Ti–Cl": 2.163}, "bond_order": 1.08, "relaxed_force_constant_N_per_m": 266, "ligand's_intrinsic_charge_e": -0.29}, {"ligand": "I", "count": 1, "distances_Å": {"Ti–I": 2.532}, "bond_order": 1.17, "relaxed_force_constant_N_per_m": 180, "ligand's_intrinsic_charge_e": -0.21}], "angles_degrees": {"Cl–Ti–Cl": [110], "Cl–Ti–I": [109]}, "centre's_charge_e": {"intrinsic": 1.09, "Bader": 1.98}, "dipole_moment_D": 0.46, "highest_filled_level_eV": -8.39, "orbital_gap_eV": 4.71, "zero_point_energy_kJ_per_mol": 13.6, "entropy_at_298_K_J_per_mol_K": 380, "strongest_harmonic_infrared_bands_[cm⁻¹,km/mol]": [[286, 18], [440, 102], [506, 261]], "atoms_Å": "Ti 0.000 0.000 0.000; Cl 0.122 1.507 1.546; Cl -0.491 -1.915 0.876; Cl -1.507 0.554 -1.448; I 2.241 -0.174 -1.165"}}, {"species": "TiCl2I", "name": "dichloroiodotitanium", "formula": "Cl2ITi", "spin": "doublet", "⟨S²⟩_in_ωB97M-V": 0.754, "starts_relaxed": {"by the learned potential": 16, "by DFT, until clearly higher": 5}, "in_PBE0-D3(BJ)": {"bonds_to_the_centre": [{"ligand": "Cl", "count": 2, "distances_Å": {"Ti–Cl": 2.188}, "bond_order": 0.99, "relaxed_force_constant_N_per_m": 247, "ligand's_intrinsic_charge_e": -0.39}, {"ligand": "I", "count": 1, "distances_Å": {"Ti–I": 2.556}, "bond_order": 1.06, "relaxed_force_constant_N_per_m": 168, "ligand's_intrinsic_charge_e": -0.34}], "angles_degrees": {"Cl–Ti–Cl": [121], "Cl–Ti–I": [119, 120]}, "centre's_charge_e": {"intrinsic": 1.12, "Bader": 1.73}, "centre's_intrinsic_spin_population": 1.11, "dipole_moment_D": 0.23, "highest_filled_level_eV": -7.66, "orbital_gap_eV": 4.38, "zero_point_energy_kJ_per_mol": 8.6, "entropy_at_298_K_J_per_mol_K": 359, "strongest_harmonic_infrared_bands_[cm⁻¹,km/mol]": [[255, 13], [442, 122], [501, 156]], "atoms_Å": "Ti 0.000 0.000 0.000; Cl 1.007 -1.302 -1.442; Cl -0.007 2.174 -0.254; I -1.180 -1.033 2.019"}}, {"species": "Cl", "name": "chlorine atom", "formula": "Cl", "smiles": "[Cl]", "spin": "doublet", "⟨S²⟩_in_ωB97M-V": 0.752}], "notes_on_the_results": {"doubts": ["ωB97M-V's reaction energy is 27 kJ/mol below CCSD(T)'s 384 (both electronic), so the main value is unsure."]}, "run_times": ["search over shapes, conformers and spins, with the learned potential OrbMol-v2, 2 runs (4 to 5 atoms): 16 to 17 s each on 4 vCPUs (AMD EPYC).", "PBE0-D3(BJ) relaxations and vibrations, in the DFT code, 3 runs (1 to 5 atoms): 5 to 1,731 s each on 4 vCPUs (AMD EPYC, Intel Xeon).", "single points in four functionals, with PBE0's charges and bond orders, in the DFT code, 3 runs (1 to 5 atoms): 7 to 184 s each on 4 vCPUs (AMD EPYC, Intel Xeon).", "PBE0 single points without and with spin–orbit coupling, in the DFT code, 3 runs (2 to 5 atoms): 3 to 82 s each on 4 vCPUs (AMD EPYC).", "CCSD(T) in a triple-zeta basis, and MP2 in a quadruple-zeta one, in the DFT code (5 atoms): 44 s on 16 vCPUs (AMD EPYC).", "CCSD(T) in a triple-zeta basis, and MP2 in a quadruple-zeta one, in the DFT code (4 atoms): 384 s on 8 vCPUs (AMD EPYC).", "CCSD(T) in a triple-zeta basis, and MP2 in a quadruple-zeta one, in the DFT code (1 atoms): 4 s on 4 vCPUs (AMD EPYC).", "PBE0-D3(BJ) single points of the two unrelaxed fragments, in the DFT code (4 atoms): 19 s on 4 vCPUs (AMD EPYC)."]}